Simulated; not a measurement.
{"formula": "Sc2HfZr", "space_group": "Pmm2", "property": "Bader charges", "method": {"name": "r²SCAN, with Bader's analysis of the density", "program": "our DFT code", "known_error": "In our tests on over 100 crystals, our DFT code's and VASP's mean charges of an element differed by 0.01 e in the median, and by about 0.3 e at most, in perchlorates, where our DFT code's match a calculation with all the electrons."}, "notes": ["A Bader charge is not an oxidation state: in a salt it's usually smaller, and in an alloy it also counts how the atoms share the space.", "Our own script averages the atoms' charges, and gives any maximum of the density on a bond between two like atoms of a non-metal or metalloid to those atoms.", "Electrons between the atoms, as in an electride, count as an atom's unless the density has a maximum there.", "The values leave out spin–orbit coupling."], "values": {"mean_charges_e": {"Sc": 0.96, "Hf": -1.26, "Zr": -0.65}, "mean_basin_volumes_Å3": {"Sc": 16.2, "Hf": 33.3, "Zr": 29.2}}, "structure": {"cell": {"a": 3.236, "b": 4.501, "c": 6.52}, "sites": [["Sc", "1a", 0, 0, 0], ["Sc", "1d", 0.5, 0.5, 0.2722], ["Hf", "1a", 0, 0, 0.5214], ["Zr", "1d", 0.5, 0.5, 0.7451]], "relaxed_in": "r²SCAN", "starting_structure": "a calculated one from the Alexandria database"}, "ground_state": {"method": "r²SCAN", "program": "our DFT code", "energy_above_hull_meV_per_atom": 83, "magnetic_order": "none"}, "run_times": {"this_property": ["Our DFT code, r²SCAN single point with Bader charges (4 atoms, 2,288 k-points): 73 s on 4 vCPUs (Intel Xeon)."]}}